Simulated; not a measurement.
{"formula": "C4H8Cl2O2Sn", "space_group": "P2_1/c", "property": "electric field gradients and quadrupole couplings", "method": {"name": "r²SCAN+rVV10", "program": "dft", "known_error": "In our tests on 74 crystals, 83 quadrupole couplings of various elements lay typically 10% from the measured ones, and within 25% four times in five, though small ones can be far off."}, "notes": ["The gradients are for atoms at rest. Vzz is the tensor's principal value of largest size. A coupling is the size of eQVzz/h, for the isotope's tabulated quadrupole moment Q (Stone, IAEA, INDC(NDS)-0833, 2021). A site's number counts its element's sites in the structure's order.", "Spin–orbit coupling is left out, which can move the gradients at and beside Sn. In our tests it moved some heavy elements' by next to nothing, and Bi's in Bi₂Se₃ by over half.", "Our tests had no ²H. Where water or a CH₃, NH₃ or NH₄ group turns, a measured coupling is an average, and can be far smaller.", "The remaining notes are on the crystal's structure and ground state.", "The gap in r²SCAN+rVV10 is typically 20 to 30% too narrow, by our tests."], "caution": "Some of these results are doubtful; see the notes after them.", "structure": {"cell": {"a": 6.723, "b": 9.917, "c": 12.293, "beta": 99.27}, "sites": [["Sn", "4e", 0.0716, 0.164, 0.2683], ["H", "4e", 0.0282, -0.0025, 0.0976], ["H", "4e", 0.0482, 0.6298, 0.0383], ["H", "4e", 0.1182, 0.1551, 0.0557], ["H", "4e", 0.2128, 0.7491, 0.117], ["H", "4e", 0.2426, 0.5731, 0.1456], ["H", "4e", 0.2886, 0.0409, 0.1354], ["H", "4e", 0.4682, 0.6594, 0.9977], ["H", "4e", 0.4545, 0.1742, 0.6331], ["C", "4e", 0.1349, 0.079, 0.1203], ["C", "4e", 0.1347, 0.6532, 0.1189], ["C", "4e", 0.2493, 0.599, 0.8599], ["C", "4e", 0.4199, 0.6884, 0.912], ["O", "4e", 0.0833, 0.6426, 0.8113], ["O", "4e", 0.2902, 0.0256, 0.3689], ["Cl", "4e", 0.3273, 0.1731, 0.8302], ["Cl", "4e", 0.3568, 0.6378, 0.407]], "relaxed_in": "r²SCAN+rVV10", "starting_structure": "a measured one from the Crystallography Open Database"}, "values": {"sites": {"Sn": {"Vzz_1e21_V_per_m2": -48.9, "asymmetry": 0.43}, "H1": {"Vzz_1e21_V_per_m2": 2.89, "asymmetry": 0.01, "isotope": "2H", "quadrupole_coupling_size_MHz": 0.2, "highest_NQR_line_MHz": 0.15}, "H2": {"Vzz_1e21_V_per_m2": 2.87, "asymmetry": 0.01, "isotope": "2H", "quadrupole_coupling_size_MHz": 0.198, "highest_NQR_line_MHz": 0.149}, "H3": {"Vzz_1e21_V_per_m2": 2.9, "asymmetry": 0.01, "isotope": "2H", "quadrupole_coupling_size_MHz": 0.201, "highest_NQR_line_MHz": 0.151}, "H4": {"Vzz_1e21_V_per_m2": 2.86, "asymmetry": 0.01, "isotope": "2H", "quadrupole_coupling_size_MHz": 0.197, "highest_NQR_line_MHz": 0.149}, "H5": {"Vzz_1e21_V_per_m2": 2.85, "asymmetry": 0.01, "isotope": "2H", "quadrupole_coupling_size_MHz": 0.197, "highest_NQR_line_MHz": 0.148}, "H6": {"Vzz_1e21_V_per_m2": 2.84, "asymmetry": 0.01, "isotope": "2H", "quadrupole_coupling_size_MHz": 0.196, "highest_NQR_line_MHz": 0.148}, "H7": {"Vzz_1e21_V_per_m2": 2.64, "asymmetry": 0.06, "isotope": "2H", "quadrupole_coupling_size_MHz": 0.183, "highest_NQR_line_MHz": 0.14}, "H8": {"Vzz_1e21_V_per_m2": 2.67, "asymmetry": 0.07, "isotope": "2H", "quadrupole_coupling_size_MHz": 0.184, "highest_NQR_line_MHz": 0.141}, "C1": {"Vzz_1e21_V_per_m2": 1.15, "asymmetry": 0.36}, "C2": {"Vzz_1e21_V_per_m2": 0.97, "asymmetry": 0.19}, "C3": {"Vzz_1e21_V_per_m2": 3.96, "asymmetry": 0.39}, "C4": {"Vzz_1e21_V_per_m2": 4.31, "asymmetry": 0.31}, "O1": {"Vzz_1e21_V_per_m2": -12.1, "asymmetry": 0.73, "isotope": "17O", "quadrupole_coupling_size_MHz": 7.47, "highest_NQR_line_MHz": 2.07}, "O2": {"Vzz_1e21_V_per_m2": 9.97, "asymmetry": 0.91, "isotope": "17O", "quadrupole_coupling_size_MHz": 6.17, "highest_NQR_line_MHz": 1.65}, "Cl1": {"Vzz_1e21_V_per_m2": 16.7, "asymmetry": 0.19, "Vzz_axis": "towards a neighbouring Sn", "isotope": "35Cl", "quadrupole_coupling_size_MHz": 33.0, "highest_NQR_line_MHz": 16.6}, "Cl2": {"Vzz_1e21_V_per_m2": 35.8, "asymmetry": 0.05, "Vzz_axis": "towards a neighbouring C", "isotope": "35Cl", "quadrupole_coupling_size_MHz": 70.7, "highest_NQR_line_MHz": 35.3}}}, "ground_state": {"method": "r²SCAN+rVV10", "program": "dft", "energy_above_hull_meV_per_atom": 179, "magnetic_order": "none"}, "notes_on_the_results": {"notes": ["By Löwdin's projections, Cl1's p orbital along the axis of Vzz holds 1.63 electrons, and the two across it 1.94 each on average; Cl2's p orbital along the axis of Vzz holds 1.27 electrons, and the two across it 1.95 each on average. These counts move charge from anions to cations, so they compare only between sites with like neighbours, and to about 0.03 electron. In our tests such counts followed large changes of a gradient, but not always those of about 10%.", "Where the asymmetry is near 1, Vzz's sign and axis say little.", "The remaining notes are on the crystal's structure and ground state.", "Its volume ends 7% smaller than in the measured structure from which it began. The calculation leaves out thermal and zero-point expansion."]}, "run_times": {"this_property": ["r²SCAN+rVV10 single point with electric field gradients (68 atoms, 60 k-points): 29 s on 16 vCPUs (AMD EPYC).", "r²SCAN+rVV10 single point (68 atoms, 60 k-points): 50 s on 16 vCPUs (AMD EPYC).", "Together these used 21 vCPU-minutes."]}}